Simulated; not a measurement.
{"formula": "Pd2Pt4Cu", "space_group": "C2/m", "property": "plasma frequency and Fermi velocity", "method": {"name": "r²SCAN", "program": "The DFT code and BoltzTraP2 26.3.1", "known_error": "In our tests on 28 metals, its plasma frequencies missed the measured ones by 13% in the median and were mostly too high, most of all in the magnets Fe and FeSn, at 1.7 and 2.6 times the measured."}, "notes": ["BoltzTraP2 interpolated the bands from 12389 irreducible k-points. The sums over the Fermi surface are at 300 K, without spin–orbit coupling. The plasma frequency is Drude's, unscreened. All electrons are taken to have one mean free path λ, which isn't calculated. Correlations that make electrons heavier are left out."], "structure": {"cell": {"a": 8.693, "b": 3.897, "c": 6.137, "beta": 98.56}, "sites": [["Pd", "4i", 0.2864, 0, 0.864], ["Pt", "4i", 0.1439, 0, 0.4229], ["Pt", "4i", 0.4323, 0, 0.283], ["Cu", "2a", 0, 0, 0]], "relaxed_in": "r²SCAN", "starting_structure": "a calculated one from the Alexandria database"}, "values": {"plasma_frequency_eV": 4.11, "rms_fermi_velocity_1e5_m_per_s": 2.76, "resistivity_times_mean_free_path_1e-16_ohm_m2": 10.0, "lowest_plasma_frequency_eV": 3.63, "highest_plasma_frequency_eV": 4.43, "resistivity_times_mean_free_path_along_best_axis_1e-16_ohm_m2": 8.84, "resistivity_times_mean_free_path_along_worst_axis_1e-16_ohm_m2": 12.9}, "ground_state": {"method": "r²SCAN", "program": "dft", "energy_above_hull_meV_per_atom": 37, "magnetic_order": "none"}, "notes_on_the_results": {"notes": ["The plasma frequency is 4.43 eV at 18° from c, 4.22 along b and 3.63 at 18° from the normal to the bc plane, with a root mean square of 4.11. On their own k-mesh, these sums have 1.24 states per eV and atom at the Fermi level.", "The resistivity times λ is 8.84 × 10⁻¹⁶ Ω m² along b, 9.25 at 20° from [10−1] and 12.9 along [101], with a harmonic mean of 10.0."]}, "run_times": {"this_property": ["r²SCAN single point with band energies, 23 runs (7 atoms, 480 k-points): from 9 s (bands at 216 k-points) to 20 s (bands at 1,127 k-points) on 16 vCPUs (AMD EPYC), summing to 5.4 min.", "BoltzTraP2, band interpolation and Boltzmann transport, 3 runs (7 atoms): from 9 s (8 bands, 216 irreducible k-points) to 15 s (9 bands, 1,513 irreducible k-points) on 4 vCPUs (AMD EPYC), summing to 34 s.", "BoltzTraP2, band interpolation and Boltzmann transport, 2 runs (7 atoms, 9 bands): 55 s (4,193 irreducible k-points) and 6.1 min (12,389 irreducible k-points) on 32 vCPUs (AMD EPYC).", "Together these used 5.2 vCPU-hours."]}}